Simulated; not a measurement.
{"formula": "Si3N4", "crystal": "β-Si3N4", "space_group": "P6_3/m", "property": "how much a point defect lowers the lattice thermal conductivity", "of": {"defect": "Se on N's site", "site": "2c (0.3333, 0.6667, 0.25)", "charge": -1, "unpaired_electrons": 0, "guest's_distance_from_that_site_in_r²SCAN_Å": 0.31, "masses_amu": {"Se": 79.0, "N": 14.0}, "1e20_per_cm3_as_percent_of_the_atoms": 0.1}, "series": ["Defects on N's site in β-Si3N4, at a charge of −1, as scatterers of heat", "Se on N's site in β-Si3N4, at each charge, as a scatterer of heat", "Se on N's site in different crystals, at a charge of −1, as a scatterer of heat"], "method": {"programs": "VASP 6.6.1 for the forces, phono3py 4.13 for three-phonon scattering and the Boltzmann equation, FourPhonon 1.3 for four-phonon scattering, and our own scripts for the sum over the three lowest branches, isotope scattering (by Tamura's formula), relaxations, force constants and T-matrix", "steps": ["The defect's spin and starting structure were taken from a separate search of ours in VASP, among several structures. By that search's energies in r²SCAN, set against HSE06's band edges, this is its stable charge for Fermi levels from 3.79 to 5.77 eV above the valence-band top, in a gap of 5.77 eV.", "It was relaxed in r²SCAN in supercells of 84 and 210 sites, and from r²SCAN's structure in HSE06 and in PBEsol in 84, each at that method's own lattice constants, in a uniform background charge. Its distances and stretching constants are given for the large supercell in r²SCAN, and for the small one in the other two.", "In each of those, force constants were calculated for the guest and its first neighbours, and for any far-moved or spin-bearing atoms and their neighbours, by moves of ±0.02 Å, with symmetry used for equivalent atoms. In r²SCAN's small supercell that was done for the nearest 21 atoms, out to about the second neighbours, and every method takes the outer ones' part from there. HSE06 and PBEsol take the change from the small supercell to the large one from r²SCAN. Further out, to about 9 Å, the change in the force constants comes from the defect's strain and the pure crystal's third-order constants.", "Each phonon's rate of scattering is the T-matrix's, which holds to all orders for one defect in an endless crystal (after Mingo and others, 2010). It's averaged over the defect's orientations, multiplied by the concentration, and added to the phonon's other rates. A rate that is given for a frequency is a weighted mean over the phonons within about 12% of it, each scaled to it as the fourth power (or within about 20% and as the square, for the pure crystal's). So near a sharp resonance it can be far from the rate at that very frequency. Mass and bonds interfere, so their separate parts don't add up to the whole. A resonance here is a frequency at which one scattering channel's phase shift rises through an odd multiple of π/2, where that channel scatters as strongly as it can. It may be sharp or very broad, and is counted only if the shift goes on by at least 0.1π before it falls back. The shifts are found with the crystal's spectrum smoothed over about 0.2% of its highest frequency, so a resonance that needs a sharper feature of that spectrum, such as a flat band's edge, isn't counted. In 200 tests on coarser grids of frequencies and wavevectors, 96% gave the same result within 3%. In the others the lowest resonance moved by up to 60%, or was found on only one grid.", "The pure crystal was relaxed in each method, at 0 K and with no thermal expansion. HSE06's was relaxed in r²SCAN with the hybrid's change in the forces and stress added, as found in a supercell of 84 atoms.", "Its harmonic force constants come from moving each atom by ±0.02 Å, in r²SCAN in a supercell of 210 atoms. HSE06's and PBEsol's are those, plus the method's own difference from r²SCAN in 84 atoms. Each supercell has one k-point, away from Γ, and a cutoff of 420 eV. The dipoles' long-range part has VASP's Born charges in PBEsol, and the electronic permittivity in r²SCAN from our DFT code. It's multiplied by 1.01 in HSE06 and 0.93 in PBEsol, as fitted to their distant force constants.", "Its third- and fourth-order constants were fitted to the forces in small, randomly shaken supercells, in r²SCAN and in PBEsol. HSE06 has no fit of its own. It takes r²SCAN's, with the third order multiplied by 1.01, the ratio of the two methods' cubic forces in one shaken supercell.", "The conductivity is the lattice's alone, with three-phonon, four-phonon and natural isotope scattering, and is a mean over directions unless one is named. Relaxation times were summed over a mesh of 1,701 wavevectors, except in the three lowest branches, which our own script summed over 6,000 distinct ones that crowd towards Γ. There the three- and four-phonon rates are interpolated, with the three-phonon ones near Γ calculated on meshes two and four times as fine. For longer waves than were calculated, both are taken to fall as the square of the frequency. What the full solution of the Boltzmann equation adds to the relaxation times' result was taken from a mesh of 275 wavevectors, and the tunnelling between branches was added."], "known_error": "This method missed our pass mark against measurements at 300 K. For 11 impurities that give few free carriers, r²SCAN's added thermal resistivity is typically off by a factor of 1.6, either way, where the mark was 1.5. The worst three are off by 2.5 to 3, and the conductivity itself typically by 22%. Of 21 pairs of their samples that differ clearly, 15 are in the right order. A twelfth impurity gave no result. It's much worse for dopants that give free carriers. For five in Si, 3C-SiC and GaN, the measured added resistivity is typically four times r²SCAN's, and can be far more, probably because the carriers' own scattering is left out. So these values aren't those of a crystal with that many free carriers. The change in the force constants is cut off beyond the nearest atoms, in every method alike. Against r²SCAN's own forces for a frozen sound wave, on ten dopants, that put the bonds' part of the scattering off by about 10% in the middle of the acoustic band, and by a typical factor of 1.5 (2.7 at worst) at the lowest frequencies tested, either way. Against published calculations of 12 defects, r²SCAN's added resistivity is within 40% for nine. For three shallow dopants it's about two to four times smaller than theirs, which we haven't explained."}, "results": {"r²SCAN": {"mean_conductivity_at_300_K_without_free_carriers_W_per_m_K": {"pure": 208, "1e17 per cm³": 207, "1e18 per cm³": 200, "1e19 per cm³": 159, "1e20 per cm³": 77.9, "1e21 per cm³": 31.3}, "defects_per_cm3_that_lower_it_by": {"a tenth": 3e+18, "half": 4.6e+19}, "with_1e20_defects_per_cm3": {"fall_at_300_K_percent": 63, "added_thermal_resistivity_at_300_K_m_K_per_kW": 8.0, "conductivity_at_300_K_with_part_of_the_scattering_W_per_m_K": {"the change of mass alone": 113, "the change of the bonds alone": 111}, "other_conductivities_W_per_m_K": {"across c, at 300 K": {"pure": 143, "with_defects": 60.7}, "along c, at 300 K": {"pure": 337, "with_defects": 112}, "at 200 K": {"pure": 395, "with_defects": 114}, "at 400 K": {"pure": 137, "with_defects": 61.6}, "at 600 K": {"pure": 80.8, "with_defects": 44.8}, "with boundaries that limit free paths to 20 nm, at 300 K": {"pure": 25.1, "with_defects": 16.1}, "with boundaries that limit free paths to 100 nm, at 300 K": {"pure": 66.8, "with_defects": 28.5}, "with boundaries that limit free paths to 1000 nm, at 300 K": {"pure": 143, "with_defects": 45.1}}, "below_which_half_of_the_heat_is_carried_by_relaxation_times_at_300_K": {"frequency_THz": {"pure": 5.0}, "free_path_nm": {"pure": 260}}, "mean_scattering_rates_of_phonons_at_300_K_per_ns": {"2 THz": {"by_the_defects": 1.7, "by_their_mass_alone": 0.84, "by_their_bonds_alone": 0.63, "in_the_pure_crystal": 5.8}, "3 THz": {"by_the_defects": 24, "by_their_mass_alone": 7.3, "by_their_bonds_alone": 8.7, "in_the_pure_crystal": 13}, "4 THz": {"by_the_defects": 200, "by_their_mass_alone": 29, "by_their_bonds_alone": 12, "in_the_pure_crystal": 17}, "6 THz": {"by_the_defects": 180, "by_their_mass_alone": 130, "by_their_bonds_alone": 160, "in_the_pure_crystal": 37}, "8 THz": {"by_the_defects": 170, "by_their_mass_alone": 74, "by_their_bonds_alone": 150, "in_the_pure_crystal": 52}, "12 THz": {"by_the_defects": 160, "by_their_mass_alone": 48, "by_their_bonds_alone": 140, "in_the_pure_crystal": 86}}}, "lowest_resonance": {"frequency_THz": 4.3}, "the_guest's_neighbours": [{"to": "1 Si", "distance_Å": 2.14, "stretching_constant_eV_per_Å2": 16.7}, {"to": "1 Si", "distance_Å": 2.16, "stretching_constant_eV_per_Å2": 15.5}, {"to": "1 Si", "distance_Å": 3.06, "stretching_constant_eV_per_Å2": 1.5}], "N's_neighbours_in_the_pure_crystal": [{"to": "3 Si", "distance_Å": 1.73, "stretching_constant_eV_per_Å2": 16.2}], "principal_stiffnesses_against_moving_that_atom_alone_eV_per_Å2": {"Se": [9.3, 23.0, 27.0], "N in the pure crystal": [10.6, 39.2, 39.2]}}, "HSE06": {"mean_conductivity_at_300_K_without_free_carriers_W_per_m_K": {"pure": 207, "1e17 per cm³": 206, "1e18 per cm³": 199, "1e19 per cm³": 158, "1e20 per cm³": 77.5, "1e21 per cm³": 31.1}, "defects_per_cm3_that_lower_it_by": {"a tenth": 3e+18, "half": 4.6e+19}, "with_1e20_defects_per_cm3": {"fall_at_300_K_percent": 63, "added_thermal_resistivity_at_300_K_m_K_per_kW": 8.1, "conductivity_at_300_K_with_part_of_the_scattering_W_per_m_K": {"the change of mass alone": 113, "the change of the bonds alone": 110}, "other_conductivities_W_per_m_K": {"across c, at 300 K": {"pure": 143, "with_defects": 60.5}, "along c, at 300 K": {"pure": 336, "with_defects": 112}, "at 200 K": {"pure": 391, "with_defects": 112}, "at 400 K": {"pure": 137, "with_defects": 61.5}, "at 600 K": {"pure": 81.0, "with_defects": 44.9}, "with boundaries that limit free paths to 20 nm, at 300 K": {"pure": 25.3, "with_defects": 16.3}, "with boundaries that limit free paths to 100 nm, at 300 K": {"pure": 67.2, "with_defects": 28.7}, "with boundaries that limit free paths to 1000 nm, at 300 K": {"pure": 143, "with_defects": 45.2}}, "below_which_half_of_the_heat_is_carried_by_relaxation_times_at_300_K": {"frequency_THz": {"pure": 5.0}, "free_path_nm": {"pure": 260}}, "mean_scattering_rates_of_phonons_at_300_K_per_ns": {"2 THz": {"by_the_defects": 1.7, "by_their_mass_alone": 0.84, "by_their_bonds_alone": 0.64, "in_the_pure_crystal": 6.0}, "3 THz": {"by_the_defects": 25, "by_their_mass_alone": 7.3, "by_their_bonds_alone": 8.6, "in_the_pure_crystal": 13}, "4 THz": {"by_the_defects": 220, "by_their_mass_alone": 29, "by_their_bonds_alone": 12, "in_the_pure_crystal": 17}, "6 THz": {"by_the_defects": 180, "by_their_mass_alone": 130, "by_their_bonds_alone": 150, "in_the_pure_crystal": 37}, "8 THz": {"by_the_defects": 170, "by_their_mass_alone": 73, "by_their_bonds_alone": 150, "in_the_pure_crystal": 53}, "12 THz": {"by_the_defects": 160, "by_their_mass_alone": 48, "by_their_bonds_alone": 140, "in_the_pure_crystal": 86}}}, "lowest_resonance": {"frequency_THz": 4.2}, "the_guest's_neighbours": [{"to": "1 Si", "distance_Å": 2.14, "stretching_constant_eV_per_Å2": 16.5}, {"to": "1 Si", "distance_Å": 2.16, "stretching_constant_eV_per_Å2": 15.5}, {"to": "1 Si", "distance_Å": 3.06, "stretching_constant_eV_per_Å2": 1.5}], "N's_neighbours_in_the_pure_crystal": [{"to": "3 Si", "distance_Å": 1.73, "stretching_constant_eV_per_Å2": 16.6}], "principal_stiffnesses_against_moving_that_atom_alone_eV_per_Å2": {"Se": [9.1, 23.2, 26.9], "N in the pure crystal": [10.7, 40.0, 40.0]}}, "PBEsol": {"mean_conductivity_at_300_K_without_free_carriers_W_per_m_K": {"pure": 165, "1e17 per cm³": 164, "1e18 per cm³": 159, "1e19 per cm³": 129, "1e20 per cm³": 64.3, "1e21 per cm³": 25.4}, "defects_per_cm3_that_lower_it_by": {"a tenth": 3.4e+18, "half": 5.2e+19}, "with_1e20_defects_per_cm3": {"fall_at_300_K_percent": 61, "added_thermal_resistivity_at_300_K_m_K_per_kW": 9.5, "conductivity_at_300_K_with_part_of_the_scattering_W_per_m_K": {"the change of mass alone": 94.1, "the change of the bonds alone": 89.6}, "other_conductivities_W_per_m_K": {"across c, at 300 K": {"pure": 113, "with_defects": 49.6}, "along c, at 300 K": {"pure": 267, "with_defects": 93.6}, "at 200 K": {"pure": 306, "with_defects": 90.6}, "at 400 K": {"pure": 110, "with_defects": 51.4}, "at 600 K": {"pure": 65.5, "with_defects": 37.6}, "with boundaries that limit free paths to 20 nm, at 300 K": {"pure": 23.3, "with_defects": 15.1}, "with boundaries that limit free paths to 100 nm, at 300 K": {"pure": 59.0, "with_defects": 26.1}, "with boundaries that limit free paths to 1000 nm, at 300 K": {"pure": 118, "with_defects": 40.1}}, "below_which_half_of_the_heat_is_carried_by_relaxation_times_at_300_K": {"frequency_THz": {"pure": 4.9}, "free_path_nm": {"pure": 210}}, "mean_scattering_rates_of_phonons_at_300_K_per_ns": {"2 THz": {"by_the_defects": 2.4, "by_their_mass_alone": 1.1, "by_their_bonds_alone": 0.94, "in_the_pure_crystal": 7.8}, "3 THz": {"by_the_defects": 33, "by_their_mass_alone": 8.6, "by_their_bonds_alone": 9.7, "in_the_pure_crystal": 17}, "4 THz": {"by_the_defects": 330, "by_their_mass_alone": 52, "by_their_bonds_alone": 13, "in_the_pure_crystal": 21}, "6 THz": {"by_the_defects": 190, "by_their_mass_alone": 110, "by_their_bonds_alone": 160, "in_the_pure_crystal": 45}, "8 THz": {"by_the_defects": 170, "by_their_mass_alone": 60, "by_their_bonds_alone": 150, "in_the_pure_crystal": 66}, "12 THz": {"by_the_defects": 170, "by_their_mass_alone": 54, "by_their_bonds_alone": 150, "in_the_pure_crystal": 110}}}, "lowest_resonance": {"frequency_THz": 4.0}, "the_guest's_neighbours": [{"to": "1 Si", "distance_Å": 2.16, "stretching_constant_eV_per_Å2": 15.5}, {"to": "1 Si", "distance_Å": 2.17, "stretching_constant_eV_per_Å2": 14.5}, {"to": "1 Si", "distance_Å": 3.07, "stretching_constant_eV_per_Å2": 1.5}], "N's_neighbours_in_the_pure_crystal": [{"to": "3 Si", "distance_Å": 1.73, "stretching_constant_eV_per_Å2": 16.2}], "principal_stiffnesses_against_moving_that_atom_alone_eV_per_Å2": {"Se": [8.1, 21.6, 24.2], "N in the pure crystal": [9.2, 37.8, 37.8]}}}, "agreement": "At 300 K, 1e20 of these defects per cm³ lower the mean conductivity by 63% in r²SCAN, 63% in HSE06 and 61% in PBEsol. So the methods agree closely on the added resistivity, whose largest value is 1.18 times the smallest. Beside that of the N that it replaces, the guest's mean stiffness is 33% lower in r²SCAN, 35% lower in HSE06 and 36% lower in PBEsol. In every method the changes of mass and of the bonds scatter about equally. The lowest resonance is at 4.3 THz in r²SCAN, 4.2 THz in HSE06 and 4.0 THz in PBEsol.", "structure": {"host": {"cell_in_Å": {"r²SCAN": {"a": 7.605, "c": 2.906}, "HSE06": {"a": 7.598, "c": 2.902}, "PBEsol": {"a": 7.626, "c": 2.911}}, "sites_in_r²SCAN": [["Si", "6h", 0.1754, 0.406, 0.25], ["N", "2c", 0.3333, 0.6667, 0.25], ["N", "6h", 0.3303, 0.299, 0.25]], "starting_structure": "a measured one from the Crystallography Open Database"}, "the_guest's_place_in_r²SCAN_as_fractions_of_the_cell": [0.318, 0.697, 0.25], "nearby_atoms_in_r²SCAN_in_Å_from_the_guest_with_x_along_a_and_y_in_the_plane_of_a_and_b": [["Se", 0.0, 0.0, 0.0], ["Si", 2.06, 0.59, 0.0], ["Si", 0.03, -2.16, 0.0], ["N", -2.68, -0.25, 0.0], ["N", -1.45, 1.9, 1.48], ["N", -1.45, 1.9, -1.48], ["N", 1.8, 2.3, 0.0], ["N", 0.21, -0.19, -2.93], ["N", 0.21, -0.19, 2.93], ["Si", -2.61, 1.59, 0.0], ["N", -0.77, -2.56, 1.48], ["N", -0.77, -2.56, -1.48], ["N", 2.76, 0.08, 1.49], ["N", 2.76, 0.08, -1.49], ["N", 1.65, -2.72, 0.0], ["Si", -1.21, 0.87, -2.83], ["Si", -1.21, 0.87, 2.83]]}, "notes": {"on all the methods": ["These values are for this defect alone, spread at random, with no clusters or precipitates. The higher concentrations may be far more than the crystal can dissolve.", "A charged defect comes with free carriers or with other defects that balance its charge, and their own scattering is left out, as is any heat that carriers conduct. For a shallow dopant, the free carriers can scatter more than the dopant does.", "The charge's pull on the ions is included only within the supercell. In 16 tests in r²SCAN, carrying it on to 11 Å by Coulomb's law typically raised the added resistivity by about 10% (from −4 to +21%), so it's probably a little low here, unless other charges screen that pull. The rates at the lowest frequencies typically rose by half, and at most nearly threefold, while some others fell. In 56 more tests it moved the lowest resonance by over 10% in about a tenth, and at most by a factor of two.", "In r²SCAN the defect has less symmetry in the small supercell than in the large one. So where HSE06 and PBEsol split neighbours or stiffnesses that are alike in r²SCAN, that's probably their small supercell's doing.", "Spin–orbit coupling is left out.", "In r²SCAN, the added resistivity at 1e20 per cm³ changes by 1.3% without the finest mesh of wavevectors, by relaxation times, and by 0.36% if the second neighbours' own force constants come from the strain alone.", "Our conductivity of pure β-Si3N4 is about twice the measured one in r²SCAN and HSE06, and 1.5 times in PBEsol. Li and others (1999) found 69 W/(m K) across c and 180 along it, in single grains of a ceramic, and Tatsumi, Togo and Tanaka (arXiv:1612.08480), who quote that, calculated nearly the same. We haven't explained the gap, though fresh force constants in PBEsol gave our own value again within 5%. So our conductivities, and the shares by which defects lower them, may be much too high.", "The pure crystal's own force constants and scattering rates were calculated once beforehand, in 600 core-hours, which the runs below leave out.", "VASP prints its BRMIX warning once in a charged cell's first, rough run, since that starts from neutral atoms' density. That one is harmless."]}, "run_times": ["r²SCAN relaxation in VASP (84 atoms): 274 s on 16 vCPUs (Intel Xeon).", "r²SCAN force constants in VASP, 3 runs (84 atoms): 1,412 to 1,741 s each on 16 vCPUs (AMD EPYC, Intel Xeon).", "the change in the force constants, and the supercell's stability, 4 runs: 1 to 3 s each on 4 vCPUs (AMD EPYC, Intel Xeon).", "r²SCAN relaxation in VASP (210 atoms): 1,001 s on 32 vCPUs (AMD EPYC).", "r²SCAN force constants in VASP, 6 runs (210 atoms): 827 to 1,929 s each on 32 vCPUs (AMD EPYC, Intel Xeon).", "the T-matrix, and the Boltzmann equation in phono3py, 3 runs: 186 to 212 s each on 16 vCPUs (AMD EPYC, Intel Xeon).", "the scattering's phase shifts, for any resonances, 3 runs: 67 to 107 s each on 16 vCPUs (AMD EPYC).", "HSE06 relaxation in VASP (84 atoms): 681 s on 16 vCPUs (AMD EPYC).", "HSE06 force constants in VASP, 4 runs (84 atoms): 1,248 to 1,812 s each on 16 vCPUs (AMD EPYC, Intel Xeon).", "PBEsol relaxation in VASP (84 atoms): 192 s on 16 vCPUs (Intel Xeon).", "PBEsol force constants in VASP (84 atoms): 1,088 s on 16 vCPUs (AMD EPYC)."]}